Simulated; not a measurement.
{"compound": "Al2(NiPr2)2H4", "formula": "C12H32Al2N2", "g_per_mol": 258.4, "ligands_with_charges_guessed_from_their_bond_lengths": {"NiPr2": "CC(C)[N-]C(C)C, bound by 1 N to 2 metal atoms", "H": "[H-], bound by 1 H"}, "crystal": "The start is a measured structure (at 180 K, Hansmann et al., 2011, doi:10.1039/c1sc00154j; COD 1515604). As it's used here, it's in C2/c and is made of molecules, with 2 C12H32Al2N2 in a primitive cell.", "method": "Plane-wave PAW DFT in VASP 6.6.1, at 520 eV, without spin–orbit coupling. rev-vdW-DF2 relaxed the crystal, with its cell and in its starting symmetry unless a mode at Γ proved clearly unstable, and the free molecule. r²SCAN-D4, r²SCAN+rVV10 and, in all but the dearest crystals, PBE0-D4 are single points on those structures. The compound is taken to stay this crystal and to evaporate whole: melting, other crystal forms, the loss of a ligand and decomposition weren't calculated, so a value doesn't show that it can be sublimed. Each molecule is in a cube that keeps it over 9 Å from its images, with a dipole correction. The crystal's k-mesh is 2×2×2 for its energies, in a primitive cell of 8.6×10.5×10.5 Å. PBE0's exact exchange is cut off at 7 Å in both phases. No other size of molecule was tried in the vapour. Every method shares rev-vdW-DF2's harmonic vibrations. The crystal has no thermal expansion or disorder, which overstates the entropy of sublimation and the pressure. The gas is ideal, with one conformer and any mirror image. Above its melting point the real pressure is the liquid's, which is lower. The vibrations come from finite differences, of 0.007 Å in the gas and 0.015 Å in the crystal, in a cell of 192 atoms at one k-point, with Phonopy and no dipole–dipole correction. Imaginary modes count as real, and none as under 8 cm⁻¹. By our own approximation, each group that can turn has a weak further spring, so that its entropy tends to a free rotor's and doesn't grow without limit.", "known_errors": ["In a check against measurements, rev-vdW-DF2 met our marks for enthalpies and temperatures, but missed our mark for changes between like compounds. They're mostly halides, carbonyls, cyclopentadienyls and β-diketonates, with no amide or alkoxide. Some vibrations, single points and gases' shapes were redone after its first scores.", "On 69 measured crystals the enthalpy's mean error was 13% in rev-vdW-DF2, 13% in r²SCAN-D4, 19% in r²SCAN+rVV10 and 11% in PBE0-D4, with biases of +8%, +3%, +17% and +3%. Part of that is the measurements', as two of one compound differ by 13% on average, in the 39 that have several. In rev-vdW-DF2 the change between 92 like pairs was off by 14 kJ/mol (81% of its mean size), with the right sign in 40 of the 53 changes of 10 kJ/mol or more.", "On 29, the kelvins at which a measured pressure is reached were off by 8%, 12%, 8% and 12%, in that order of methods, and the pressures by a mean 1.0, 1.6, 1.0 and 1.7 powers of ten. For the 16 metal-organics, hypothetical packings included, log10 of the calculated pressure over the measured one averaged +1.2, +1.9, +0.1 and +2.4, and 9 M(acac)3's entropies of sublimation were 12 to 20% too high, which r²SCAN+rVV10's high enthalpies offset.", "Hypothetical packings were off by 24% in 25 enthalpies and 15% in 6 temperatures, in rev-vdW-DF2. The worst temperature, ZrBr4's, was off by -44%.", "A second DFT program, our DFT code, repeated 44 early crystals' static energies on the same structures. It differed by a mean 1.5% in r²SCAN+rVV10, but was always lower in rev-vdW-DF2: by 4 to 7% for compounds with carbon, and by up to 18% for halides.", "In small crystals, 680 eV (six tested) or finer grids (five) moved the static energies by 0.6% at most. Another 3 Å on the least vacuum and the mesh's least repeat (eleven) moved them by up to 0.3%, or 2% in SbI3. A larger cell for the vibrations moved six crystals' entropies by up to 1.6%, and their lowest optical modes by up to 7%, but in 39 whose first cell had forces of over 0.04 eV/Å it moved the entropy by up to 6%, and in 17 of those a low mode by 10 to 58%. ", "For a random 30 early molecules of over 35 atoms, a longer search of the gas's shapes, from another seed, gained at most 0.6 kJ/mol (0.3% of the static energy). "], "spin": {"net_unpaired_electrons": "0", "about": "No other spin of the crystal's own molecule was calculated. The monomer's spin was chosen separately."}, "sublimation": [{"change": "Al2(NiPr2)2H4, crystal → Al2(NiPr2)2H4, gas", "static_energy_kJ_per_mol": {"rev-vdW-DF2": 123.8, "r²SCAN-D4": 106.9, "r²SCAN+rVV10": 122.3, "PBE0-D4": 101.7, "range": "22.1 kJ/mol, 19% of their mean size"}, "enthalpy_at_298_K_kJ_per_mol": {"rev-vdW-DF2": 120.6, "r²SCAN-D4": 103.7, "r²SCAN+rVV10": 119.0, "PBE0-D4": 98.5, "range": "22.1 kJ/mol, 20% of their mean size"}, "entropy_at_298_K_and_1_bar_J_per_mol_K": 217, "zero_point_change_kJ_per_mol": -2.3}, {"change": "1/2 Al2(NiPr2)2H4, crystal → AlC6H16N (the monomer), gas", "static_energy_kJ_per_mol": {"rev-vdW-DF2": 150.6, "r²SCAN-D4": 151.6, "r²SCAN+rVV10": 161.1, "PBE0-D4": 150.6, "range": "10.5 kJ/mol, 7% of their mean size"}, "enthalpy_at_298_K_kJ_per_mol": {"rev-vdW-DF2": 143.7, "r²SCAN-D4": 144.7, "r²SCAN+rVV10": 154.3, "PBE0-D4": 143.7, "range": "10.6 kJ/mol, 7% of their mean size"}, "entropy_at_298_K_and_1_bar_J_per_mol_K": 221, "zero_point_change_kJ_per_mol": -8.1}], "vapour_pressure_over_the_crystal": {"°C": [25, 125, 175, 225], "log10_Pa": {"r²SCAN-D4": [-1.8, 2.7, 4.2, 5.4], "r²SCAN+rVV10": [-4.5, 0.7, 2.4, 3.8], "PBE0-D4": [-0.9, 3.4, 5.9]}, "K_at_which_it_is_133_Pa_(1_Torr)": {"rev-vdW-DF2": 445, "r²SCAN-D4": 382, "r²SCAN+rVV10": 439, "PBE0-D4": 363, "range": "82 K, 20% of their mean size"}, "share_of_the_molecules_there": {"Al2(NiPr2)2H4": {"rev-vdW-DF2": 1.0, "r²SCAN-D4": 1.0, "r²SCAN+rVV10": 1.0, "PBE0-D4": 1.0}, "AlC6H16N (the monomer)": {"rev-vdW-DF2": 0.0032, "r²SCAN-D4": 4.1e-06, "r²SCAN+rVV10": 0.00011, "PBE0-D4": 5.1e-07}}}, "parts_of_the_first_static_energy_kJ_per_mol": {"parting_the_rigid_molecules_in_rev-vdW-DF2": 125.1, "their_relaxing_in_the_gas_in_rev-vdW-DF2": -1.3, "the_D4_term_of_r²SCAN-D4": 66.9, "the_D4_term_of_PBE0-D4": 105.6}, "in_rev-vdW-DF2": {"mean_bonds_Å": {"measured": {"Al–N": 1.966}, "relaxed_crystal": {"Al–N": 1.979}, "gas": {"Al–N": 1.986}}, "crystal": {"density_g_per_cm3": 1.074, "short_contacts_between_molecules_Å": {"H···H": 2.27, "C···H": 2.89, "C···C": 3.51}, "lowest_optical_modes_at_Γ_cm-1": "13 34 44 53 57 60 63 64 68 70 71 78", "space_group": "C2/c", "hall_symbol": "-C 2yc", "cell_Å_and_degrees": [14.324, 15.335, 8.618, 90.0, 122.437, 90.0], "fractional_sites": "Al 0.7342 0.8108 0.1027; N 0.7574 0.8179 0.8961; C 0.6247 0.9467 0.7339; C 0.6508 0.8368 0.5446; C 0.4116 0.3420 0.8325; C 0.8806 0.9540 0.0126; C 0.6549 0.8518 0.7241; C 0.3690 0.3575 0.9596; H 0.6349 0.9622 0.8669; H 0.6735 0.9936 0.7092; H 0.5370 0.9568 0.6263; H 0.6755 0.7699 0.5354; H 0.7032 0.8831 0.5274; H 0.5649 0.8465 0.4284; H 0.4001 0.2739 0.7851; H 0.5010 0.3558 0.9099; H 0.8715 0.8851 0.7117; H 0.8464 0.9680 0.0980; H 0.9691 0.9709 0.0937; H 0.8406 0.9973 0.8922; H 0.5876 0.8114 0.7140; H 0.4260 0.3214 0.0882; H 0.8382 0.8510 0.2864; H 0.6117 0.8424 0.0379"}, "gas": {"Al2(NiPr2)2H4": {"search": "The learned potential OrbMol-v2 relaxed 32 shaken starts, with any groups turned, and no other isomer tried. DFT relaxed the shape that it has in the crystal's start, and the potential's lowest. They ended within 0.3 kJ/mol.", "ligand_atoms_at_bonding_distance": "Al has 2 H and 2 N (×2)", "dipole_D": 0.0, "symmetry_within_0.3_Å": {"symmetry_number": 4}, "lowest_modes_cm-1": "13 43 62 64 110 138 147 158 161 163 189 190", "structure_Å": "Al -1.045 0.072 0.908; Al 1.045 -0.072 -0.908; N 0.934 0.059 1.070; N -0.934 -0.059 -1.070; C 1.052 1.773 2.986; C 2.945 1.642 1.341; C 2.907 -1.522 1.549; C 1.014 -1.391 3.194; C -1.052 -1.773 -2.986; C -2.945 -1.642 -1.341; C -2.907 1.522 -1.549; C -1.014 1.391 -3.194; C 1.445 1.399 1.551; C 1.414 -1.217 1.723; C -1.445 -1.399 -1.551; C -1.414 1.217 -1.723; H -0.006 1.559 3.194; H 1.673 1.257 3.731; H 1.204 2.855 3.125; H 3.277 1.331 0.340; H 3.555 1.127 2.095; H 3.146 2.721 1.436; H 3.245 -1.353 0.517; H 3.083 -2.583 1.786; H 3.531 -0.927 2.230; H -0.038 -1.126 3.370; H 1.140 -2.448 3.474; H 1.648 -0.796 3.866; H 0.006 -1.559 -3.194; H -1.673 -1.257 -3.731; H -1.204 -2.855 -3.125; H -3.277 -1.331 -0.340; H -3.555 -1.127 -2.095; H -3.146 -2.721 -1.436; H -3.245 1.353 -0.517; H -3.083 2.583 -1.786; H -3.531 0.927 -2.230; H 0.038 1.126 -3.370; H -1.140 2.448 -3.474; H -1.648 0.796 -3.866; H 0.920 2.114 0.890; H 0.871 -2.001 1.161; H -0.920 -2.114 -0.890; H -0.871 2.001 -1.161; H -1.655 -1.277 1.515; H -1.621 1.504 1.332; H 1.655 1.277 -1.515; H 1.621 -1.504 -1.332"}, "AlC6H16N (the monomer)": {"search": "The learned potential OrbMol-v2 relaxed 40 shaken starts, with its groups turned and its ligands swung about the metal. DFT relaxed the shape that it has in the crystal's start, and the potential's lowest. The second ended lower, by 16.3 kJ/mol.", "net_unpaired_electrons": 0, "ligand_atoms_at_bonding_distance": "Al has 2 H and 1 N", "dipole_D": 1.41, "symmetry_within_0.3_Å": {"symmetry_number": 1}, "lowest_modes_cm-1": "46 89 145 172 198 224 239 247 248 266 314 335", "structure_Å": "Al -0.413 1.085 -1.700; N -0.160 0.126 -0.209; C -1.473 0.166 1.924; C -1.339 -1.954 0.539; C 1.892 1.099 0.815; C 2.026 -1.014 -0.566; C -1.327 -0.419 0.512; C 1.159 -0.177 0.384; H -1.925 1.284 -2.151; H 0.838 1.677 -2.484; H -1.520 1.264 1.885; H -0.628 -0.118 2.572; H -2.393 -0.205 2.402; H -1.291 -2.358 -0.483; H -0.486 -2.357 1.108; H -2.259 -2.324 1.017; H 1.277 1.683 1.516; H 2.849 0.860 1.306; H 2.111 1.732 -0.061; H 1.507 -1.940 -0.852; H 2.985 -1.282 -0.094; H 2.249 -0.446 -1.484; H -2.215 -0.098 -0.064; H 0.991 -0.782 1.293"}}}, "doubts": ["Some of these results are doubtful; see the notes after them."], "notes_on_the_results": {"doubts": ["Free Al2(NiPr2)2H4 has 1 mode under 15 cm⁻¹ in size. Unless it's only a group's turning, such a mode swings too far in the harmonic model, and each may overstate the pressure two to four times."]}, "run_times": ["r²SCAN single point on a molecule, to choose its spin, in VASP, 2 runs (24 to 48 atoms): 50 to 66 s each on 16 vCPUs (AMD EPYC).", "rev-vdW-DF2 relaxation of a crystal and its cell in VASP (96 atoms): 311 s on 16 vCPUs (AMD EPYC).", "rev-vdW-DF2 force constants of a crystal by finite differences in VASP, 2 runs (192 atoms): 3,609 to 4,343 s each on 16 vCPUs (AMD EPYC, Intel Xeon).", "phonons and free energies from the force constants, in Phonopy (96 atoms): 4 s on 4 vCPUs (AMD EPYC).", "single points on a crystal, up to r²SCAN+rVV10, in VASP (96 atoms): 275 s on 16 vCPUs (Intel Xeon).", "single points on a crystal, up to PBE0, in VASP (96 atoms): 2,268 s on 16 vCPUs (AMD EPYC).", "rev-vdW-DF2 single point on a molecule in its crystal's shape, in VASP (48 atoms): 127 s on 16 vCPUs (AMD EPYC).", "a search of a molecule's shapes, with the learned potential OrbMol-v2, 3 runs (24 to 48 atoms): 32 to 172 s each on 8 vCPUs (AMD EPYC, Intel Xeon).", "rev-vdW-DF2 relaxation of a molecule in VASP, 4 runs (24 to 48 atoms): 206 to 574 s each on 16 vCPUs (AMD EPYC, Intel Xeon).", "rev-vdW-DF2 force constants of a molecule by finite differences in VASP, 4 runs (24 to 48 atoms): 988 to 1,711 s each on 16 vCPUs (AMD EPYC, Intel Xeon).", "single points on a molecule, up to r²SCAN+rVV10, in VASP, 2 runs (24 to 48 atoms): 232 to 444 s each on 16 vCPUs (AMD EPYC).", "single points on a molecule, up to PBE0, in VASP, 2 runs (24 to 48 atoms): 90 to 195 s each on 16 vCPUs (AMD EPYC, Intel Xeon)."]}